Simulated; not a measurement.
{"formula": "Sr2PdZnN", "space_group": "P2_1/m", "property": "electric field gradients and quadrupole couplings", "method": {"name": "r²SCAN", "program": "dft", "known_error": "In our tests on 74 crystals, 83 quadrupole couplings of various elements lay typically 10% from the measured ones, and within 25% four times in five, though small ones can be far off."}, "notes": ["The gradients are for atoms at rest. Vzz is the tensor's principal value of largest size. A coupling is the size of eQVzz/h, for the isotope's tabulated quadrupole moment Q (Stone, IAEA, INDC(NDS)-0833, 2021). A site's number counts its element's sites in the structure's order."], "caution": "Some of these results are doubtful; see the notes after them.", "values": {"sites": {"Sr1": {"Vzz_1e21_V_per_m2": 7.66, "asymmetry": 0.05, "isotope": "87Sr", "quadrupole_coupling_size_MHz": 56.5, "highest_NQR_line_MHz": 9.42}, "Sr2": {"Vzz_1e21_V_per_m2": 1.48, "asymmetry": 0.62, "isotope": "87Sr", "quadrupole_coupling_size_MHz": 10.9, "highest_NQR_line_MHz": 1.76}, "Pd": {"Vzz_1e21_V_per_m2": null}, "Zn": {"Vzz_1e21_V_per_m2": -13.7, "asymmetry": 0.74, "isotope": "67Zn", "quadrupole_coupling_size_MHz": 40.5, "highest_NQR_line_MHz": 11.2}, "N": {"Vzz_1e21_V_per_m2": 2.21, "asymmetry": 0.48, "Vzz_axis": "towards a neighbouring Zn", "isotope": "14N", "quadrupole_coupling_size_MHz": 1.09, "highest_NQR_line_MHz": 0.949}}}, "structure": {"cell": {"a": 6.85, "b": 4.013, "c": 8.657, "beta": 109.02}, "sites": [["Sr", "2e", 0.177, 0.25, 0.3732], ["Sr", "2e", 0.2055, 0.25, 0.9683], ["Pd", "2e", 0.6923, 0.25, 0.3063], ["Zn", "2e", 0.5275, 0.25, 0.7432], ["N", "2e", 0.8217, 0.25, 0.8288]], "relaxed_in": "r²SCAN", "starting_structure": "a calculated one from the Alexandria database"}, "ground_state": {"method": "r²SCAN", "program": "dft", "energy_above_hull_meV_per_atom": 72, "magnetic_order": "none"}, "notes_on_the_results": {"notes": ["In 10²¹ V/m², Vzz comes out as −9.95 (asymmetry 0.15) at Pd. That isn't given as a value, since it's what is left of large parts that cancel, on which our codes have disagreed.", "By Löwdin's projections, N's p orbital along the axis of Vzz holds 1.41 electrons, and the two across it 1.47 each on average. These counts move charge from anions to cations, so they compare only between sites with like neighbours, and to about 0.03 electron. In our tests an imbalance of under 0.2 electron followed the gradient poorly.", "At Sr1, Sr2 and Zn, a coarser mesh of k-points may change the gradient by up to a quarter, or by 0.04 × 10²¹ V/m² where it is small."]}, "run_times": {"this_property": ["r²SCAN single point with electric field gradients, 2 runs (10 atoms): 22 s (840 k-points) and 40 s (1,764 k-points) on 16 vCPUs (AMD EPYC).", "r²SCAN single point (10 atoms, 384 k-points): 15 s on 16 vCPUs (AMD EPYC).", "Together these used 21 vCPU-minutes."]}}